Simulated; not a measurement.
{"formula": "MgZnSe2", "space_group": "P-4m2", "property": "point defect", "of": {"defect": "interstitial Mg"}, "method": {"name": "HSE06 supercell at one k-point, with the atoms relaxed from where r²SCAN+rVV10 left them after a search in PBEsol, and corrected for its size, with r²SCAN+rVV10's changes of energy in a larger supercell of 96 atoms", "program": "VASP 6.6.1, with our DFT code for the band gap and the permittivities, and pydefect 0.10.1 for the correction", "known_error": "This sort of defect wasn't checked systematically, but donors' levels deeper than 0.1 eV were 0.3 eV from measured ones on average, and anion vacancies' 0.5 eV; those tests had no larger supercell and no relaxation in the hybrid."}, "notes": ["Charges from +2 to 0 were calculated, in a supercell of 48 atoms whose images lie 10.8 Å apart. There, at one mean-value k-point, away from Γ, VASP relaxed 13 defect structures with PBEsol, and then, with r²SCAN+rVV10, the best at each charge that the defect held. A relaxation stops, often at its first step in the second functional, once it is predicted to gain under 4 meV more in the first or 8 meV in the second, and that gain is counted. One that runs out of steps may have up to 50 meV left. The size correction (after Kumagai and Oba) uses a static permittivity of 7.8 to 8.1 by axis.", "The remaining notes are on the crystal's structure and ground state.", "The gap in r²SCAN+rVV10 is typically 20 to 30% too narrow, by our tests."], "caution": "Some of these results are doubtful; see the notes after them.", "structure": {"cell": {"a": 4.08, "c": 5.817}, "sites": [["Mg", "1a", 0, 0, 0], ["Zn", "1c", 0.5, 0.5, 0.5], ["Se", "2g", 0, 0.5, 0.2629]], "relaxed_in": "r²SCAN+rVV10", "starting_structure": "an ordered model of a disordered alloy, made by putting other elements into a structure from the Materials Project or the Crystallography Open Database and relaxing it with the learned potential PET-OMat"}, "values": {"host_band_gap_eV": 2.94, "stable_charges": [2, 0], "further_charges_may_be_stable": true, "transition_levels": [{"charges": "+2/0", "above_valence_band_eV": 2.34, "below_conduction_band_eV": 0.6}]}, "ground_state": {"method": "r²SCAN+rVV10", "program": "our DFT code", "energy_above_hull_meV_per_atom": 30, "magnetic_order": "none"}, "notes_on_the_results": {"notes": ["VASP then relaxed the perfect cell and four of the defect's structures in HSE06, on the same lattice but without dispersion forces. The perfect cell's atoms moved by up to 0.01 Å, which gained 0.00 eV, and the defect's structures were given the same moves beforehand. The valence-band top is the perfect cell's highest level, moved by r²SCAN's step from its k-point to the true top, and the gap of 2.9 eV is HSE06's by our DFT code.", "With r²SCAN+rVV10, VASP also relaxed the states that are stable or nearly so in a larger supercell, of 96 atoms whose images lie 14.2 Å apart, and corrected them likewise. That changed their energies by −0.06 eV at +2, 0.00 eV at +1 and −0.04 eV at 0. HSE06 wasn't run in that cell, and its energies at those charges are given the same changes.", "As the Fermi level rises through the gap, the defect's charge goes from +2 to 0. (+2/0) lies 2.34 eV above the valence-band top and 0.60 eV below the conduction-band bottom. It takes more than one electron at once (negative U), and there the charge +1 lies 0.21 eV higher. No negative state was found to be stable in the gap.", "Counting from the valence-band top, the study from r²SCAN+rVV10's energies, in the same gap, has (+2/0) at 2.17 eV.", "At a charge of +2, it has 4 Se at 2.48 Å. At a charge of 0, it has 4 Se at 2.52 to 2.72 Å and 1 Zn at 2.63 Å, and one Zn atom has moved 2.6 Å away from it.", "The defect's own relaxation in HSE06 gained 0.00 eV at +2, 0.01 eV at +1 and 0.01 eV at 0.", "The following capture's numbers are only for information, and aren't settled, since one of its two states isn't counted as stable. At a charge of 0 the defect can capture a hole from the valence-band top, which frees 2.13 eV. The atoms then move, by 3.8 amu^½ Å in mass-weighted distance, and give 0.50 eV to phonons, so the emission peaks at 1.63 eV. Of that relaxation, 0.10 eV is the correction for the cell's size, mostly for the ions' polarisation beyond it. The motion and its forces are only those within the cell. By the forces that set off that motion, the phonons' mean energy is 28 meV, and so the Huang–Rhys factor is 18. That makes the band 0.28 eV wide at half its height in the cold, and 0.40 eV at 300 K. The two states' parabolas cross 1.3 eV up, which is the classical barrier to capture without light. Any error in HSE06's gap passes into these energies. This capture is at the level (+1/0), 2.13 eV above the valence-band top and 0.81 eV below the conduction-band bottom. That isn't among the levels above, since the state at a charge of +1 misses being stable by 0.21 eV where it comes nearest. In that state, with one unpaired electron and 50% of the atoms' spin on one Zn, it has 4 Se at 2.47 to 2.67 Å and 1 Zn at 2.76 Å, and one Zn atom has moved 2.5 Å away from it.", "No run was made at a negative charge, since the search stops where PBEsol shows no level of the defect's own for more electrons, so such a state isn't ruled out.", "Only its likeliest places were calculated, so a lower one may have been missed. At a charge of 0 it has pushed one Zn so far that it may have taken that atom's site, and left that atom as the interstitial. The two may then cost less apart. Only the nearest neighbours are listed, so longer bonds may be left out.", "HSE06 often makes so wide a gap too narrow, by a few tenths of an eV or, in the widest, by over 2 eV, so levels may lie further from one edge or both than is given, and one just inside the true gap may be missed.", "The remaining notes are on the crystal's structure and ground state.", "Another structure of this formula, one from Alexandria in space group Pna2_1, lies 6 meV per atom below the crystal."]}, "run_times": {"this_property": ["Our DFT code, r²SCAN single point, 2 runs (4 atoms): 5 s (96 k-points) and 6 s (392 k-points) on 4 vCPUs (AMD EPYC).", "Our DFT code, r²SCAN single point with band energies, 3 runs (4 atoms): from 4 s (96 k-points, bands at 3 k-points) to 8 s (96 k-points, bands at 78 k-points) on 4 vCPUs (AMD EPYC), summing to 17 s.", "Our DFT code, HSE06 single point with band energies (4 atoms, 108 k-points, bands at 1 k-point): 15 s on 16 vCPUs (AMD EPYC).", "Our DFT code, r²SCAN DFPT Γ-point phonons, permittivity and Born charges with their ground state (4 atoms, 150 k-points, further k-points of its own for the field's response): 31 s on 4 vCPUs (AMD EPYC).", "pydefect, finite-size charge corrections, 21 runs: 2 to 3 s each on 4 vCPUs, summing to 45 s.", "Its runs, timed or not, include those on the perfect crystal, and the semilocal search for the defect's structures."]}}